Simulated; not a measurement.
{"formula": "CuZn2GaSe4", "space_group": "I-42m", "property": "point defect", "of": {"defect": "Ga vacancy"}, "method": {"name": "HSE06 supercell at one k-point, with the atoms held where r²SCAN left them after a search in PBEsol, and corrected for its size", "program": "VASP 6.6.1, with our DFT code for the band gap and the permittivities, and pydefect 0.10.1 for the correction", "known_error": "This sort of defect wasn't checked systematically, but donors' levels deeper than 0.1 eV were 0.3 eV from measured ones on average, and anion vacancies' 0.5 eV."}, "notes": ["Charges from +3 to −3 were calculated, in a supercell of 48 atoms whose images lie 10.5 Å apart. There, at one mean-value k-point, away from Γ, VASP relaxed 32 defect structures with PBEsol, and then, with r²SCAN, the best at each charge that the defect held. A relaxation stops, often at its first step in the second functional, once it is predicted to gain under 4 meV more in the first or 8 meV in the second, and that gain is counted. One that runs out of steps may have up to 50 meV left. The size correction (after Kumagai and Oba) uses a static permittivity of 10.3 to 10.5 by axis.", "The remaining notes are on the crystal's structure and ground state.", "r²SCAN puts Cu's and Ag's filled d levels too high, so such a compound's gap is typically 0.6 to 1.1 eV too narrow, and can close."], "caution": "Some of these results are doubtful; see the notes after them.", "values": {"host_band_gap_eV": 1.8, "stable_charges": null, "transition_levels": [{"charges": "+2/0", "above_valence_band_eV": null, "below_conduction_band_eV": null}, {"charges": "0/-1", "above_valence_band_eV": null, "below_conduction_band_eV": null}, {"charges": "-1/-2", "above_valence_band_eV": null, "below_conduction_band_eV": null}, {"charges": "-2/-3", "above_valence_band_eV": null, "below_conduction_band_eV": null}]}, "structure": {"cell": {"a": 5.641, "c": 11.197}, "sites": [["Cu", "2a", 0, 0, 0], ["Zn", "4d", 0, 0.5, 0.25], ["Ga", "2b", 0, 0, 0.5], ["Se", "8i", 0.2492, 0.2492, 0.1226]], "relaxed_in": "r²SCAN", "starting_structure": "a calculated one from the Materials Project"}, "ground_state": {"method": "r²SCAN", "program": "our DFT code", "energy_above_hull_meV_per_atom": 4, "magnetic_order": "none"}, "notes_on_the_results": {"notes": ["VASP then ran HSE06 on seven of the defect's structures and on the perfect cell, with the atoms held. Those are the states that were stable in r²SCAN or might become so, and the hybrid hasn't tested any other charge. The valence-band top is the perfect cell's highest level, moved by r²SCAN's step from its k-point to the true top, and the gap of 1.8 eV is HSE06's by our DFT code.", "At a charge of +1 it was run only without spin, between two states that have spin. So a lower state there may have been missed, and the level that skips it isn't settled.", "A carrier that is widely spread in r²SCAN isn't shown to be localised in the hybrid. In so small a cell its exchange with itself and the size correction then make its level too deep, so that isn't settled. In our tests such acceptors came out 0.15 to 0.35 eV deeper than measured.", "As the Fermi level rises through the gap, the defect's charge seems to go from +2 to 0, then −1, then −2, then −3. (+2/0) isn't settled, and came out 0.01 eV above the valence-band top and 1.79 eV below the conduction-band bottom. It takes more than one electron at once (negative U), and there the charge +1 lies 0.20 eV higher. (0/−1) isn't settled, and came out 0.71 eV above the valence-band top and 1.09 eV below the conduction-band bottom. (−1/−2) isn't settled, and came out 0.88 eV above the valence-band top and 0.92 eV below the conduction-band bottom. (−2/−3) isn't settled, and came out 1.31 eV above the valence-band top and 0.49 eV below the conduction-band bottom.", "Counting from the valence-band top, the study from r²SCAN's energies, in the same gap, has (+2/0) at 0.18 eV; (0/−1) at 0.38 eV; (−1/−2) at 0.88 eV; (−2/−3) at 0.95 eV. Not all of that study's levels are settled.", "At a charge of −3, its 4 nearest Se (at first 2.43 Å away) move about 0.1 Å inwards. At a charge of −2, with one unpaired electron and 68% of the atoms' spin on two Se and two Cu, its 4 nearest Se (at first 2.43 Å away) move about 0.1 Å inwards. At a charge of −1, its 4 nearest Se (at first 2.43 Å away) move by 0.1 to 0.6 Å inwards, and two Se have formed a bond of 2.46 Å. At a charge of 0, with one unpaired electron and 75% of the atoms' spin on two Se and two Cu, its 4 nearest Se (at first 2.43 Å away) move by up to 0.5 Å inwards, and two Se have formed a bond of 2.46 Å. At a charge of +2, with one unpaired electron and 76% of the atoms' spin on four Se, one Se atom nearby moves 2.6 Å, into the empty site, and then has 3 Se at 2.53 to 2.56 Å.", "At a charge of −1 or above, the vacancy's holes can bond the anions around it in many ways. So further starting structures brought those anions together, or moved one towards the empty site. The most promising new structures, if any, were also relaxed in r²SCAN, and count where it finds them clearly lower. A still lower one isn't ruled out. That near the valence-band top, and at so high a charge, (+2/0) may not lie in the gap at all, given the error of the correction for the cell's size.", "At a charge of +2 it has in effect become Se on Ga's site beside a vacancy of Se. No barrier to that change was calculated, so a plain vacancy may persist, with other levels. Only the nearest neighbours are listed, so longer bonds may be left out.", "The study in r²SCAN has these doubts, which the hybrid hasn't tested. With the Fermi level at the conduction-band bottom, Zn on Ga's site and a distant vacancy of Zn together cost 1.5 eV less, so there this vacancy may turn into such a pair."]}, "run_times": {"this_property": ["Our DFT code, r²SCAN single point (8 atoms, 75 k-points): 8 s on 4 vCPUs (Intel Xeon 6975P-C).", "Our DFT code, HSE06 single point (8 atoms, 75 k-points): 33 s on 16 vCPUs (AMD EPYC).", "Our DFT code, r²SCAN single point with band energies (8 atoms, 5×5×5 k-mesh, bands at 4 k-points): 11 s on 4 vCPUs (AMD EPYC).", "Our DFT code, r²SCAN DFPT Γ-point phonons, permittivity and Born charges with their ground state (8 atoms, 147 k-points, 8×8×8 k-mesh for the density and further k-points of its own for the field's response): 67 s on 16 vCPUs (AMD EPYC).", "pydefect, finite-size charge corrections, 48 runs: 2 to 3 s each on 4 vCPUs, summing to 1.8 min.", "Its runs, timed or not, include those on the perfect crystal, and the semilocal search for the defect's structures."]}}